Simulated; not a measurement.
{"material": "P-6m2 LiPd(0001) on Ibam Ti₆Ge₅(110)", "family": "joints between two conductors", "design": {"substrate": "Ti6Ge5", "film": "LiPd", "fit": 1}, "method": "One abrupt interface between two stoichiometric slabs in vacuum, at 0 K, with the film strained to the substrate. Indices are on the axes of each space group's standard setting. Each crystal was relaxed beforehand in r²SCAN+rVV10 in VASP. The learned potential PET-MAD ranked its faces and endings, and with D3 chose the arrangement, and but for magnetic metals and some other magnets set the film's thinning and inner displacements and each slab's far face, which DFT holds as they are. r²SCAN+rVV10 in our DFT code (PAW, 480 eV, dipole correction) relaxed up to 6 Å on each side of the interface, and the same atoms of each slab alone, for up to three pairs of endings. The values are those of the pair with the highest work of separation less the cost of its two cuts, which is the potential's less what the bare slabs gain in DFT.", "check_against_measurements": {"summary": "The works were compared with published values for 30 pairs. The 6 pairs of solid elements, whose values rest on estimated surface energies, were 0.27 J/m² off (root mean square), but the 24 of a metal on a carbide, nitride or boride, mostly measured as liquid drops and then raised by 28% (the median by which the solid metals' calculated surface energies exceed their liquids' measured surface tensions), were 1.3 J/m² too high on average, and their differences hardly beat predicting none (1.15 against 1.26 J/m²). The work functions of 41 faces, nearly all of elements, were 0.31 eV off, and 0.11 eV too low on average. Works between other compounds, and the distance, are unchecked. About a fifth of the library was added after this comparison: most of its magnets, ordered alloys and semimetals, every crystal of over 24 atoms, and those with Pr, Nd or a noble gas.", "properties": {"work of separation": {"bar": "missed, with an error in a change of 1.18 J/m², against a bar of 0.45 and 1.44 for predicting no change", "least_change_taken_as_resolved": "1.45 J/m²"}, "contact potential": {"bar": "missed, with an error in a change of 0.41 eV, against a bar of 0.30 and 0.82 for predicting no change", "least_change_taken_as_resolved": "0.45 eV"}}}, "warnings": ["Nothing tests how far the two crystals would react in time, or whether this interface could be grown. Other faces, endings or oxygen contents can give very different values."], "caution": "Some of these results are doubtful; see the notes after them.", "substrate": {"formula": "Ti6Ge5", "space_group": "Ibam", "lattice_lengths_A": [7.916, 16.842, 5.202], "face": "(110)", "cells_in_the_ending": 1, "outer_planes_before_relaxing": "Ge, Ge at 0.4 Å, Ti₃Ge at 1.1 Å, Ti at 1.5 Å", "on_the_relaxed_bare_face": "each element's outermost atom lies at a depth of 0.0 Å for Ge and 1.0 Å for Ti", "bare_work_function_eV": 4.86}, "film": {"formula": "LiPd", "space_group": "P-6m2", "lattice_lengths_A": [2.76, 2.76, 4.127], "face": "(0001)", "cells_in_the_ending": 1, "outer_planes_before_relaxing": "Pd, Li at 2.1 Å", "on_the_relaxed_bare_face": "each element's outermost atom lies at a depth of 0.0 Å for Pd and 2.0 Å for Li", "note": "The lattice lengths are the unstrained crystal's, and the bare levels the strained film's.", "bare_work_function_eV": 5.3}, "fit": "14 cells of LiPd(0001) on 2 of Ti₆Ge₅(110), with [01-10] along [1-1-1], in 96.8 Å² and 172 atoms; the film is strained by +4.8% and +0.0% in the plane and −1.3% along its normal", "values": {"work_of_separation_J_per_m2": 3.21, "shortest_distance_across_A": 2.38, "contact_potential_eV": 0.44}, "standard_errors": {"work_of_separation_J_per_m2": 0.02, "contact_potential_eV": 0.15, "shortest_distance_across_A": 0.01}, "definitions": {"work_of_separation_J_per_m2": "The energy to part the interface into two relaxed slabs, with the film still strained.", "shortest_distance_across_A": "The shortest distance between an atom of the substrate and one of the film.", "contact_potential_eV": "The film's work function less the substrate's, on the bare faces that join.", "standard_errors": "Rough allowances for tied endings, a field in a slab, charge in r²SCAN's bands or a semimetal's gap on the k-mesh. They aren't statistical, and leave out the method's own error."}, "search": ["the learned potential PET-MAD, with D3's dispersion, relaxed 96 placings of 6 pairs of endings, and has a work of separation of 3.68 J/m² for this one", "Ti₆Ge₅ ends, before relaxing and in one cell of its face, in Ge, Ge at 0.4 Å, Ti₃Ge at 1.1 Å, Ti at 1.5 Å", "LiPd ends, before relaxing and in one cell of its face, in Pd, Li at 2.1 Å"], "other_endings": ["in the same DFT with Ti₆Ge₅ ending in Ge, Ti₃Ge at 0.7 Å, Ti at 1.1 Å, Ti at 1.6 Å, which ranks 0.02 J/m² behind: contact potential +0.74 eV and work of separation 3.26 J/m², with a bare work function of 4.56 eV for Ti₆Ge₅ and Pd–Ge nearest across (its joined cell's furthest atom, of Ge, moved 0.46 Å)", "in the same DFT with Ti₆Ge₅ ending in Ge, Ge at 0.4 Å, Ge at 0.8 Å, Ti₃Ge at 1.5 Å, which ranks 0.22 J/m² behind: contact potential +0.31 eV and work of separation 3.04 J/m², with a bare work function of 4.99 eV for Ti₆Ge₅ and Pd–Ge nearest across (its joined cell's furthest atom, of Pd, moved 2.15 Å; less sure, for a rearranged joined cell and a slab that may have changed form)", "another pair of endings ties with the first, in this ranking or in the potential's alone, so its values could have come first"], "bonding": "shortest distance across 2.38 Å (Pd–Ge, the film's atom first); contacts within 1.17 times their covalent radii and 0.7 Å of both atoms' shortest: Pd–Ge 24.8 per nm² at 2.38–3.03 Å, Pd–Ti 23.8 per nm² at 2.65–3.14 Å, Li–Ge 2.1 per nm² at 2.82–2.90 Å", "structure": {"cell_A": [[-2.601, 9.305, 0.0], [-10.404, 0.0, 0.0], [0.0, 0.0, 38.4]], "symbols": "Ge Ge Ge Ti Ti Ti Ti Ti Ti Ge Ge Ge Ge Ti Ti Ti Ti Ti Ti Ge Ge Ge Ge Ge Ge Ti Ti Ti Ti Ti Ti Ge Ge Ge Ge Ti Ti Ti Ti Ti Ti Ge Ge Ge Ge Ge Ge Ti Ti Ti Ti Ti Ti Ge Ge Ge Ge Ti Ti Ti Ti Ti Ti Ge Ge Ge Ge Ge Ge Ti Ti Ti Ti Ti Ti Ge Ge Ge Ge Ti Ti Ti Ti Ti Ti Ge Ge Ge Li Pd Li Pd Li Pd Li Pd Li Pd Li Pd Li Pd Li Pd Li Pd Li Pd Li Pd Li Pd Li Pd Li Pd Li Pd Li Pd Li Pd Li Pd Li Pd Li Pd Li Pd Li Pd Li Pd Li Pd Li Pd Li Pd Li Pd Li Pd Li Pd Li Pd Li Pd Li Pd Li Pd Li Pd Li Pd Li Pd Li Pd Li Pd Li Pd Li Pd Li Pd Li Pd", "substrate_atoms": 88, "positions_from_the_learned_potential_A": [[-2.6, 3.38, 6.68], [-10.4, 0.83, 7.37], [-10.41, 5.86, 7.57], [-10.4, 3.36, 7.64], [-9.08, 7.99, 7.99], [-11.73, 7.99, 7.99], [-2.6, 1.53, 8.39], [-2.6, 5.21, 8.42], [-10.4, 0.85, 9.97], [-10.41, 8.79, 10.07], [-3.91, 3.42, 10.02], [-1.29, 3.41, 10.02], [-2.6, 7.13, 10.17], [-10.41, 5.9, 10.28], [-2.6, 1.59, 11.45], [-2.6, 5.12, 11.89], [-9.1, 8.07, 12.28], [-11.7, 8.07, 12.28], [-10.4, 3.46, 12.36], [-10.4, 0.98, 12.47], [-10.4, 5.91, 13.01], [-2.6, 3.04, 13.44], [-2.6, 0.32, 13.86], [-2.6, 6.77, 14.28], [-10.4, 2.39, 14.83], [-2.6, 9.22, 14.93], [-3.9, 4.6, 15.02], [-1.3, 4.6, 15.02], [-10.4, 7.5, 15.4], [-2.61, 1.83, 15.83], [-2.61, 6.75, 17.0], [-10.43, 5.5, 17.19], [-6.51, 9.29, 17.23], [-3.92, 9.28, 17.17], [-2.58, 3.89, 17.3], [-10.42, 2.56, 17.33], [-10.46, 7.54, 18.84], [-2.57, 1.73, 18.86], [-9.08, 4.86, 19.43], [-11.69, 4.67, 19.51], [-0.04, 0.06, 19.43], [-2.74, 6.84, 19.6], [-10.1, 2.55, 19.85], [-10.92, 9.04, 20.98], [-7.8, 3.38, 6.68], [-5.2, 0.83, 7.37], [-5.2, 5.86, 7.57], [-5.2, 3.36, 7.64], [-3.88, 7.99, 7.99], [-6.52, 7.99, 7.99], [-7.8, 1.53, 8.39], [-7.8, 5.21, 8.42], [-5.2, 0.85, 9.97], [-5.2, 8.79, 10.07], [-9.11, 3.42, 10.02], [-6.49, 3.41, 10.02], [-7.8, 7.13, 10.17], [-5.2, 5.9, 10.28], [-7.8, 1.59, 11.45], [-7.8, 5.12, 11.89], [-3.9, 8.07, 12.28], [-6.5, 8.07, 12.28], [-5.2, 3.46, 12.36], [-5.2, 0.98, 12.47], [-5.2, 5.91, 13.01], [-7.8, 3.04, 13.44], [-7.8, 0.32, 13.86], [-7.8, 6.77, 14.28], [-5.2, 2.39, 14.83], [-7.8, 9.22, 14.93], [-9.1, 4.6, 15.02], [-6.5, 4.6, 15.02], [-5.21, 7.52, 15.41], [-7.8, 1.8, 15.84], [-7.8, 6.74, 16.97], [-5.16, 5.49, 17.16], [-11.71, 9.21, 17.17], [-9.1, 9.2, 17.23], [-7.8, 3.88, 17.29], [-5.18, 2.54, 17.32], [-5.19, 7.55, 18.74], [-7.81, 1.58, 18.81], [-3.91, 4.58, 19.48], [-6.43, 4.78, 19.39], [-5.17, 0.03, 19.57], [-7.68, 6.94, 19.58], [-5.45, 2.46, 19.83], [-4.98, 9.16, 20.83], [-8.3, 8.57, 31.72], [-6.75, 8.15, 29.85], [-8.31, 8.57, 27.82], [-6.74, 8.13, 25.78], [-8.31, 8.57, 23.87], [-6.89, 8.2, 21.86], [-6.25, 6.58, 31.72], [-4.71, 6.16, 29.85], [-6.26, 6.57, 27.82], [-4.71, 6.14, 25.83], [-6.17, 6.47, 23.8], [-4.64, 6.49, 21.34], [-4.21, 4.58, 31.72], [-2.67, 4.16, 29.85], [-4.22, 4.58, 27.82], [-2.67, 4.17, 25.83], [-4.21, 4.57, 23.92], [-2.68, 4.21, 21.8], [-6.99, 3.92, 31.72], [-5.45, 3.5, 29.85], [-7.01, 3.91, 27.82], [-5.5, 3.49, 25.79], [-7.22, 3.79, 23.68], [-5.35, 3.89, 21.87], [-4.95, 1.92, 31.72], [-3.41, 1.51, 29.85], [-4.96, 1.92, 27.82], [-3.4, 1.49, 25.8], [-4.94, 1.91, 23.84], [-3.84, 1.69, 21.54], [-5.51, 9.24, 31.72], [-3.97, 8.82, 29.85], [-5.52, 9.23, 27.82], [-4.0, 8.77, 25.82], [-5.39, 9.26, 23.63], [-2.9, 8.6, 21.95], [-3.46, 7.24, 31.72], [-1.92, 6.82, 29.85], [-3.48, 7.24, 27.82], [-12.31, 6.83, 25.8], [-3.4, 7.03, 23.79], [-11.81, 6.48, 21.61], [-11.82, 5.25, 31.72], [-10.28, 4.83, 29.85], [-11.84, 5.24, 27.82], [-10.28, 4.84, 25.84], [-11.75, 5.26, 23.86], [-10.11, 4.36, 21.81], [-2.16, 2.59, 31.72], [-0.62, 2.17, 29.85], [-2.18, 2.59, 27.82], [-0.67, 2.17, 25.9], [-2.22, 2.64, 23.86], [-1.25, 1.95, 21.59], [-10.52, 0.6, 31.72], [-8.98, 0.18, 29.85], [-10.54, 0.59, 27.82], [-8.99, 0.17, 25.86], [-0.23, 0.63, 24.05], [-9.16, 1.51, 22.34], [-11.08, 7.91, 31.72], [-9.54, 7.49, 29.85], [-11.1, 7.9, 27.82], [-9.57, 7.49, 25.79], [-11.1, 8.1, 23.64], [-9.35, 7.28, 21.4], [-9.04, 5.91, 31.72], [-7.5, 5.49, 29.85], [-9.05, 5.91, 27.82], [-7.51, 5.49, 25.77], [-9.12, 5.96, 23.76], [-7.41, 5.57, 21.78], [-9.78, 3.25, 31.72], [-8.24, 2.84, 29.85], [-9.79, 3.25, 27.82], [-8.25, 2.84, 25.88], [-9.88, 3.22, 24.02], [-7.76, 3.09, 20.92], [-7.74, 1.26, 31.72], [-6.2, 0.84, 29.85], [-7.75, 1.26, 27.82], [-6.14, 0.82, 25.89], [-7.61, 1.25, 24.11], [-6.39, 0.9, 21.87]], "relaxed_positions_A": [[-2.6, 3.38, 6.68], [-10.4, 0.83, 7.37], [-10.41, 5.86, 7.57], [-10.4, 3.36, 7.64], [-9.08, 7.99, 7.99], [-11.73, 7.99, 7.99], [-2.6, 1.53, 8.39], [-2.6, 5.21, 8.42], [-10.4, 0.85, 9.97], [-10.41, 8.79, 10.07], [-3.91, 3.42, 10.02], [-1.29, 3.41, 10.02], [-2.6, 7.13, 10.17], [-10.41, 5.9, 10.28], [-2.6, 1.59, 11.45], [-2.6, 5.12, 11.89], [-9.1, 8.07, 12.28], [-11.7, 8.07, 12.28], [-10.4, 3.46, 12.36], [-10.4, 0.98, 12.47], [-10.4, 5.91, 13.01], [-2.6, 3.04, 13.44], [-2.6, 0.32, 13.86], [-2.6, 6.77, 14.28], [-10.4, 2.39, 14.83], [-2.6, 9.22, 14.93], [-3.9, 4.6, 15.02], [-1.3, 4.6, 15.02], [-10.4, 7.51, 15.4], [-2.61, 1.83, 15.83], [-2.61, 6.76, 17.0], [-10.44, 5.48, 17.2], [-6.5, 9.27, 17.23], [-3.91, 9.27, 17.18], [-2.58, 3.91, 17.31], [-10.41, 2.55, 17.35], [-10.5, 7.51, 18.86], [-2.56, 1.73, 18.87], [-9.08, 4.88, 19.45], [-11.68, 4.61, 19.55], [-0.06, 0.03, 19.44], [-2.75, 6.8, 19.63], [-10.01, 2.53, 19.88], [-10.97, 9.0, 21.0], [-7.8, 3.38, 6.68], [-5.2, 0.83, 7.37], [-5.2, 5.86, 7.57], [-5.2, 3.36, 7.64], [-3.88, 7.99, 7.99], [-6.52, 7.99, 7.99], [-7.8, 1.53, 8.39], [-7.8, 5.21, 8.42], [-5.2, 0.85, 9.97], [-5.2, 8.79, 10.07], [-9.11, 3.42, 10.02], [-6.49, 3.41, 10.02], [-7.8, 7.13, 10.17], [-5.2, 5.9, 10.28], [-7.8, 1.59, 11.45], [-7.8, 5.12, 11.89], [-3.9, 8.07, 12.28], [-6.5, 8.07, 12.28], [-5.2, 3.46, 12.36], [-5.2, 0.98, 12.47], [-5.2, 5.91, 13.01], [-7.8, 3.04, 13.44], [-7.8, 0.32, 13.86], [-7.8, 6.77, 14.28], [-5.2, 2.39, 14.83], [-7.8, 9.22, 14.93], [-9.1, 4.6, 15.02], [-6.5, 4.6, 15.02], [-5.21, 7.53, 15.4], [-7.79, 1.8, 15.85], [-7.8, 6.73, 16.97], [-5.16, 5.48, 17.18], [-11.71, 9.21, 17.18], [-9.1, 9.18, 17.25], [-7.81, 3.9, 17.3], [-5.21, 2.52, 17.35], [-5.17, 7.55, 18.78], [-7.8, 1.56, 18.83], [-3.91, 4.52, 19.53], [-6.44, 4.79, 19.41], [-5.13, 0.05, 19.56], [-7.66, 6.95, 19.59], [-5.54, 2.46, 19.89], [-4.99, 9.23, 20.82], [-8.28, 8.58, 31.84], [-6.74, 8.16, 29.97], [-8.3, 8.57, 27.94], [-6.74, 8.13, 25.88], [-8.27, 8.58, 23.92], [-6.86, 8.22, 21.89], [-6.24, 6.59, 31.84], [-4.7, 6.17, 29.97], [-6.25, 6.58, 27.94], [-4.72, 6.14, 25.94], [-6.16, 6.52, 23.87], [-4.67, 6.5, 21.37], [-4.2, 4.59, 31.84], [-2.66, 4.17, 29.97], [-4.21, 4.59, 27.94], [-2.67, 4.17, 25.92], [-4.22, 4.57, 24.01], [-2.7, 4.28, 21.87], [-6.98, 3.93, 31.84], [-5.44, 3.51, 29.97], [-7.0, 3.92, 27.94], [-5.5, 3.48, 25.89], [-7.21, 3.85, 23.77], [-5.35, 3.91, 21.93], [-4.94, 1.93, 31.84], [-3.4, 1.51, 29.97], [-4.95, 1.93, 27.94], [-3.41, 1.49, 25.89], [-4.96, 1.91, 23.88], [-3.86, 1.73, 21.54], [-5.5, 9.24, 31.84], [-3.96, 8.82, 29.97], [-5.51, 9.24, 27.94], [-4.0, 8.77, 25.91], [-5.4, 9.26, 23.68], [-2.99, 8.62, 22.03], [-3.45, 7.25, 31.84], [-1.91, 6.83, 29.97], [-3.47, 7.25, 27.94], [-12.32, 6.83, 25.9], [-3.41, 7.02, 23.87], [-11.82, 6.52, 21.67], [-11.81, 5.26, 31.84], [-10.27, 4.84, 29.97], [-11.83, 5.25, 27.94], [-10.28, 4.84, 25.93], [-11.74, 5.28, 23.93], [-10.11, 4.41, 21.85], [-2.15, 2.6, 31.84], [-0.61, 2.18, 29.97], [-2.17, 2.59, 27.94], [-0.68, 2.18, 25.99], [-2.22, 2.64, 23.88], [-1.26, 2.05, 21.53], [-10.51, 0.6, 31.84], [-8.97, 0.18, 29.97], [-10.53, 0.6, 27.94], [-8.99, 0.17, 25.97], [-0.21, 0.64, 24.13], [-9.21, 1.49, 22.37], [-11.07, 7.91, 31.84], [-9.53, 7.5, 29.97], [-11.08, 7.91, 27.94], [-9.57, 7.49, 25.88], [-11.09, 8.14, 23.68], [-9.34, 7.27, 21.36], [-9.03, 5.92, 31.84], [-7.49, 5.5, 29.97], [-9.04, 5.92, 27.94], [-7.52, 5.5, 25.87], [-9.11, 5.99, 23.8], [-7.39, 5.6, 21.83], [-9.77, 3.26, 31.84], [-8.23, 2.84, 29.97], [-9.78, 3.26, 27.94], [-8.26, 2.84, 25.98], [-9.86, 3.22, 24.08], [-7.77, 3.12, 20.99], [-7.73, 1.27, 31.84], [-6.19, 0.85, 29.97], [-7.74, 1.26, 27.94], [-6.15, 0.81, 25.98], [-7.62, 1.28, 24.16], [-6.41, 0.84, 21.87]], "largest_force_eV_per_A": 0.027}, "notes_on_the_results": {"warnings": ["The joined cell has rearranged, moving an atom of Pd in LiPd by 1.4 Å, and another search could end elsewhere."]}, "run_times": ["structure search with the learned potential PET-MAD and D3 (172 atoms): 340 s on 16 vCPUs (Intel Xeon).", "r²SCAN+rVV10 relaxation of a slab in our DFT code, 7 runs (84 to 172 atoms): 71 to 824 s each on 16 vCPUs (Intel Xeon).", "r²SCAN+rVV10 single point of a slab in our DFT code, 3 runs (172 atoms): 205 to 248 s each on 60 vCPUs (AMD EPYC, Intel Xeon).", "r²SCAN+rVV10 single point of a slab in our DFT code, 4 runs (84 to 88 atoms): 129 to 287 s each on 16 vCPUs (Intel Xeon)."]}